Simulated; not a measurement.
{"formula": "GaAl3As4", "space_group": "P-43m", "property": "large polarons", "method": {"name": "r²SCAN, by Fröhlich's model and Feynman's solution of it, from the band masses, the Born charges and the vibrations at Γ", "program": "dft", "known_error": "In our tests on six simple semiconductors and halides, the electrons' coupling lay within 20% of the value that follows from measurements in five (listed by Devreese, arXiv:cond-mat/0004497) and was half of it in CuCl (whose measured phonon we took from memory), and holes, edges of d or f bands and compounds of Pb, Bi or Po weren't tested."}, "notes": ["Spin–orbit coupling is left out. Where the edge is made of the p, d or f levels of As, it can change a mass severalfold, and the other values change with the mass.", "Masses are in electron masses, at the polar phonons' energy from each band edge, and α is the Fröhlich coupling. The model leaves out short-range forces, which can trap a carrier whatever its α.", "The remaining notes are on the crystal's structure and ground state.", "The gap in r²SCAN is typically 20 to 30% too narrow, by our tests."], "structure": {"cell": {"a": 5.677}, "sites": [["Ga", "1a", 0, 0, 0], ["Al", "3c", 0, 0.5, 0.5], ["As", "4e", 0.2504, 0.2504, 0.2504]], "relaxed_in": "r²SCAN", "starting_structure": "an ordered model of a disordered alloy, made by putting other elements into a structure from the Materials Project or the Crystallography Open Database and relaxing it with the learned potential PET-OMat"}, "values": {"electron_frohlich_coupling": 0.146, "electron_polaron_binding_meV": 6.4, "electron_polaron_mass_m_e": 0.16, "hole_frohlich_coupling": 0.271, "hole_polaron_binding_meV": 12, "hole_polaron_mass_m_e": 0.55, "mean_longitudinal_polar_phonon_meV": 44}, "ground_state": {"method": "r²SCAN", "program": "dft", "energy_above_hull_meV_per_atom": 3, "magnetic_order": "none"}, "notes_on_the_results": {"notes": ["ε∞ is 8.95 and ε₀ is 11.0, and 1/ε∞ − 1/ε₀, as a mean over directions, is 0.0206. The longitudinal polar modes that screen most lie between 31 and 49 meV.", "Electrons, at R: the conductivity mass is 0.16, and α uses ⟨√m⟩² = 0.16. Summed over the polar modes, α is 0.15, and with a mean phonon of 44 meV the length √(ħ/2mω) is 23.3 Å. The polaron is bound by 6.4 meV, and its mass is 0.16.", "Holes, at Γ: the conductivity mass is 0.52, and α uses ⟨√m⟩² = 0.55, over 3 bands. Summed over the polar modes, α is 0.27, and with a mean phonon of 44 meV the length √(ħ/2mω) is 12.5 Å. The polaron is bound by 12.0 meV, and its mass is 0.55. With the band's anisotropy, the coupling is taken to add to the polaron's mass as α = 0.31 would in a round band. By direction and band, the masses run from about 0.091 to 3.0 or more, so one mass stands for them only roughly."]}, "run_times": {"this_property": ["r²SCAN DFPT Γ-point phonons, permittivity and Born charges with their ground state (8 atoms, 5×5×5 k-mesh, 5×5×5 k-mesh for the density and further k-points of its own for the field's response): 24 s on 16 vCPUs (AMD EPYC).", "r²SCAN single point with band energies, 2 runs (8 atoms, 54 k-points, bands at 49 k-points): 11 s each on 4 vCPUs (AMD EPYC).", "Together these used 7.9 vCPU-minutes."]}}